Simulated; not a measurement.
{"formula": "Ba2Cu2O5", "space_group": "Pna2_1", "property": "surface energy and band edges", "of": {"face": "(1 0 0)", "termination": "O (out of BaO), with Cu at 0.60 Å, Ba (out of BaO) at 0.93 Å and O at 1.33 Å beneath it as cut"}, "method": {"name": "r²SCAN on a slab, with HSE06 for the band edges that are marked so", "program": "dft", "known_error": "In our tests on ten faces, ionisation energies were on average 0.4 eV off in HSE06 and 0.8 in r²SCAN, and up to 1.1 and 1.7 too low (MgO), and seven faces' affinities 0.3 and 0.4 eV off on average, and up to 0.9 and 1.2; the surface energy is untested."}, "notes": ["The band edges are the crystal's own, and leave out the face's states in the gap.", "The cut isn't flat, but goes round some atoms.", "The cut breaks 13.9 Ba–O (2.68 to 2.76 Å) and 3.5 Cu–O (1.83 Å) bonds per nm², for the two new faces together.", "The slab is bare and stoichiometric. A learned potential (PET-OMat) chose its cut and starting positions, from which r²SCAN relaxed it, with its middle held. A reconstruction may have been missed.", "The remaining notes are on the crystal's structure and ground state.", "In our tests on oxides and fluorides of Cu or Ag that is beyond divalent, the gap in r²SCAN was typically 45 to 65% narrower than HSE06's, which may itself be too wide."], "caution": "Some of these results are doubtful; see the notes after them.", "structure": {"cell": {"a": 10.596, "b": 4.125, "c": 13.91}, "sites": [["Ba", "4a", 0.0434, 0.1818, 0], ["Ba", "4a", 0.2088, 0.171, 0.3227], ["Cu", "4a", 0.0126, 0.3406, 0.708], ["Cu", "4a", 0.2346, 0.1569, 0.6188], ["O", "4a", 0.044, 0.6642, 0.331], ["O", "4a", 0.0819, 0.3274, 0.5865], ["O", "4a", 0.1255, 0.4425, 0.1624], ["O", "4a", 0.164, 0.1617, 0.7405], ["O", "4a", 0.2085, 0.672, 0.9964]], "relaxed_in": "r²SCAN", "starting_structure": "a calculated one from the Materials Project", "slab": {"atoms": 72, "thickness_A": 21.2, "surface_cell": {"a": 4.12, "b": 13.91, "gamma": 90.0}}}, "values": {"surface_energy_J_per_m2": 1.07, "ionisation_energy_eV": 5.02, "electron_affinity_eV": 3.69, "ionisation_energy_hse06_eV": 5.76, "electron_affinity_hse06_eV": 3.2, "gap_at_face_eV": 0.77, "filled_surface_states_above_valence_top_eV": 0.56, "tensile_surface_stress_averaged_over_directions_N_per_m": 1.0, "outer_atoms_move_out_from_slab_middle_A": {"O": -0.7}}, "ground_state": {"method": "r²SCAN", "program": "dft", "energy_above_hull_meV_per_atom": 28, "magnetic_order": "none"}, "notes_on_the_results": {"notes": ["Relaxing moves O atoms by up to 1.1 Å, so the values are of a face that has rearranged, and may no longer end as it was cut.", "Another cut of this face gives 1.08 J/m².", "The remaining notes are on the crystal's structure and ground state.", "Learned potentials relaxed some other structures of this formula and put them higher, and DFT didn't calculate them, so one may still be lower."]}, "run_times": {"this_property": ["The learned potential PET-OMat, first guess at the structure, which DFT may not use (36 atoms): 13 s on 4 vCPUs (Intel Xeon).", "The learned potential PET-OMat, screening and relaxations of candidate slabs, 4 runs (at most 128 atoms): from 2.1 min (1 face) to 8.8 min (12 faces) on 16 vCPUs (AMD EPYC), summing to 18 min.", "r²SCAN single point, 16 runs: from 20 s (108 atoms, 2 k-points, cell with vacuum) to 9.2 min (180 atoms, 9 k-points, cell with vacuum) on 16 vCPUs, summing to 31 min.", "r²SCAN single point, 2 runs (36 atoms): 58 s (20 k-points) and 1.9 min (28 k-points) on 4 vCPUs (Intel Xeon).", "r²SCAN relaxation in a fixed cell, 8 runs (cell with vacuum): from 51 s (36 atoms, 8 k-points, 7 steps) to 4.3 min (180 atoms, 4 k-points, 5 steps) on 16 vCPUs (Intel Xeon), summing to 24 min.", "r²SCAN single point with band energies, 4 runs (cell with vacuum): from 4.0 min (72 atoms, 21 k-points, bands at 26 k-points) to 13 min (180 atoms, 9 k-points, bands at 12 k-points) on 16 vCPUs (Intel Xeon), summing to 31 min.", "r²SCAN single point with band energies, 2 runs (36 atoms, bands at 1 k-point): 38 s (12 k-points) and 68 s (32 k-points) on 4 vCPUs (Intel Xeon).", "HSE06 single point with band energies (36 atoms, 24 k-points, bands at 2 k-points): 84 s on 32 vCPUs (Intel Xeon).", "HSE06 single point, 4 runs (cell with vacuum): from 3.0 min (36 atoms, 8 k-points) to 21 min (108 atoms, 4 k-points) on 16 vCPUs (Intel Xeon), summing to 34 min.", "Together these used 38 vCPU-hours.", "These runs were for 5 cuts of its faces together."]}}